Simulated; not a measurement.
{"conductor": "ZrN (rock salt)", "boundary": "Σ5 (210)[001] symmetric tilt boundary", "disorientation_deg": 36.9, "series": ["The resistance of grain boundaries in ZrN (rock salt): symmetric tilt about [001]", "The resistance of grain boundaries in ZrN (rock salt): symmetric tilt about [11-2]", "The resistance of grain boundaries in ZrN (rock salt): the misorientation of the (310) twin, on other planes through [001]", "The resistance of the Σ5 (210)[001] symmetric tilt boundary in cubic conductors"], "method": "Landauer transmission at zero bias between two semi-infinite perfect crystals, from plane-wave PAW DFT in our DFT code, in r²SCAN, PBEsol and LAK (the meta-GGA of Lebeda, Aschebrock and Kümmel), all on one structure. The junction's potential comes from a slab of 96 atoms, with about 15 Å or more of each crystal, k-points that span 57 Å or more, Fermi–Dirac occupations at 300 K and no search for lower electronic states. Each crystal's potential comes from a bulk run of its own. The plane waves fade out smoothly around 510 eV in r²SCAN, 480 eV in PBEsol and 570 eV in LAK. The conductance per area, G, is averaged over the electrons' energies at 300 K, with the atoms at rest, and is summed over 374 inequivalent k-points in r²SCAN, which the program refined. With G₁ and G₂ the perfect crystals' ballistic conductances, the specific resistance is 1/G − (1/G₁ + 1/G₂)/2, a formula that takes the arriving electrons' directions to be randomised. 1 fΩ m² is 10⁻¹⁵ Ω m². In r²SCAN, PBEsol and LAK we left out the program's second self-consistent run, at 300 K and on refined k-points.", "structure_found_by": "The clean boundary is flat, ordered and at 0 K. 1,109 trials on interatomic potentials, ranked by the learned potential PET-MAD, proposed its forms, at the crystal's own composition. r²SCAN relaxed the best in a periodic bicrystal, whose boundaries are about 13 Å apart, and this is the lowest that ended soundly, or the simplest that ties with it. It was then set between two perfect crystals at r²SCAN's lattice, which were held at the offset of that bicrystal's grains, and r²SCAN relaxed the 20 Å between them again, in a slab with about 7 Å or more of each.", "tests": "On 15 ordered grain boundaries in 11 conductors, 25 Å of each crystal in the slab changed the resistance by at most 0.5%. Relaxing a region about 10 Å thicker around each of those boundaries changed its resistance by at most 2%. As a second code, SIESTA with TBtrans repeated 200 of our smaller ordered boundaries in PBEsol, on the same structures and by the same formula. Of those, 95 had a guest, and 183 were drawn at random. It gave no result on 2 more. Our DFT code's whole resistance differed from SIESTA's by a median 1.3%, and by at most 20%.", "lab_check": "We found no usable measurement of the resistance of a boundary or fault in such a compound. On elemental metals' clean boundaries this method missed its lab check, as in earlier studies, since real polycrystals resisted up to several times as much.", "doubts": ["Some of these results are doubtful; see the notes after them."], "results": {"r²SCAN": {"specific_resistance_fOhm_m2": 1.49, "conductance_per_fOhm_m2": 0.4186, "perfect_crystal's_ballistic_conductance_per_fOhm_m2": 1.11, "percent_of_channels_reflected": 62.2, "program's_estimate_of_the_k_sum's_error_in_the_conductance_percent": 0.7}, "PBEsol": {"specific_resistance_fOhm_m2": 1.46, "conductance_per_fOhm_m2": 0.4224, "perfect_crystal's_ballistic_conductance_per_fOhm_m2": 1.11, "percent_of_channels_reflected": 61.9, "program's_estimate_of_the_k_sum's_error_in_the_conductance_percent": 0.7}, "LAK": {"specific_resistance_fOhm_m2": 1.53, "conductance_per_fOhm_m2": 0.411, "perfect_crystal's_ballistic_conductance_per_fOhm_m2": 1.11, "percent_of_channels_reflected": 62.8, "program's_estimate_of_the_k_sum's_error_in_the_conductance_percent": 0.7}}, "range_across_methods_as_percent_of_their_mean": 4.3, "resistivity_that_one_such_boundary_across_a_line_every_10_nm_would_add_uOhm_cm": {"r²SCAN": 14.9, "PBEsol": 14.6, "LAK": 15.3}, "copper_calculated_likewise": {"boundary": "Σ5 (210)[001] symmetric tilt boundary", "specific_resistance_fOhm_m2": {"r²SCAN": 0.142, "PBEsol": 0.14, "LAK": 0.146}, "this_boundary's_over_that": {"r²SCAN": 10, "PBEsol": 10, "LAK": 10}}, "the_boundary": {"about": "In r²SCAN, for the clean boundary in the periodic bicrystal. A bond joins unlike atoms within 2.87 Å. An atom is disturbed if its neighbours lie, as a root mean square, over a tenth of the shortest bond from their places in either grain.", "lattice_constants_A": [4.586, 4.586, 4.586], "energy_J_m2": 1.931, "excess_volume_A3_per_A2": 1.07, "repeat's_area_A2": 23.5, "the_boundary's_plane_is": "a glide plane", "disturbed_atoms_per_nm2": 51.0, "net_bonds_missing_per_nm2": 17.0, "shortest_distances_A": {"bicrystal": {"N–N": 3.14, "N–Zr": 2.14, "Zr–Zr": 3.14}, "bulk": {"N–N": 3.24, "N–Zr": 2.29, "Zr–Zr": 3.24}}}, "its_electrons": {"method": "r²SCAN", "percent_reflected_at_0.15_eV_below_the_Fermi_level_at_it_and_0.15_eV_above": [64, 62, 61], "least_and_most_Bader_charge_e": {"between_the_crystals": {"N": [-2.02, -1.89], "Zr": [1.86, 2.03]}, "in_the_lower_crystal": {"N": -1.98, "Zr": 1.98}}}, "structure": {"repeat_in_the_plane_A": [[4.5859, 0.0, 0.0], [-2.2929, 5.1272, 0.0]], "lower_crystal": {"fills_the_heights_below_A": 3.611, "vectors_A": [[-4.5859, 0.0, 0.0], [-2.2929, -5.1272, 0.0], [-2.2929, -2.0509, 1.0254]], "atoms_A": [["Zr", 0.0, 2.051, 3.098], ["N", 2.293, 1.025, 6.174]]}, "atoms_between_A": [["N", 0.0, -0.011, 4.118], ["Zr", 2.293, 0.002, 4.126], ["N", 0.0, 3.084, 5.157], ["Zr", 2.293, 3.069, 5.148], ["N", 2.293, 1.033, 6.181], ["Zr", 0.0, 1.019, 6.154], ["N", 2.293, 4.098, 7.17], ["Zr", 0.0, 4.108, 7.201], ["N", 0.0, 2.041, 8.234], ["Zr", 2.293, 2.07, 8.23], ["Zr", 2.293, 5.085, 9.225], ["N", 0.0, 5.117, 9.277], ["N", 2.293, 3.095, 10.293], ["Zr", 0.0, 3.005, 10.367], ["Zr", 2.293, 1.004, 11.195], ["N", 0.0, 0.989, 11.253], ["Zr", 2.293, 4.235, 12.29], ["N", 0.0, 4.204, 12.307], ["N", 2.293, 4.204, 14.441], ["Zr", 0.0, 4.235, 14.458], ["N", 2.293, 0.989, 15.495], ["Zr", 0.0, 1.004, 15.553], ["Zr", 2.293, 3.005, 16.381], ["N", 0.0, 3.095, 16.455], ["N", -2.293, 5.117, 17.471], ["Zr", 0.0, 5.085, 17.523], ["Zr", 0.0, 2.07, 18.518], ["N", 2.293, 2.041, 18.514], ["Zr", 2.293, 4.108, 19.547], ["N", 0.0, 4.098, 19.578], ["N", 0.0, 1.033, 20.567], ["Zr", 2.293, 1.019, 20.594], ["N", 2.293, 3.084, 21.591], ["Zr", 0.0, 3.069, 21.6], ["N", 2.293, -0.011, 22.63], ["Zr", 0.0, 0.002, 22.622]], "upper_crystal": {"fills_the_heights_above_A": 23.137, "vectors_A": [[4.5859, 0.0, 0.0], [2.2929, 5.1272, 0.0], [2.2929, 2.0509, 1.0254]], "atoms_A": [["Zr", 2.293, 3.076, 16.472], ["N", 0.0, 4.102, 19.548]]}}, "notes_on_the_results": {"doubts": ["In the transmission's longer slab r²SCAN leaves a force of 0.18 eV/Å on a relaxed atom."]}, "run_times": ["r²SCAN relaxation between two leads, in our DFT code (64 atoms): 125 s on 32 vCPUs (Intel Xeon).", "r²SCAN transmission in our DFT code (96 atoms): 342 s on 32 vCPUs (AMD EPYC).", "PBEsol transmission in our DFT code (96 atoms): 479 s on 32 vCPUs (Intel Xeon).", "LAK transmission in our DFT code (96 atoms): 645 s on 32 vCPUs (AMD EPYC 9755)."]}